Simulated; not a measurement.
{"subject": "Segregation of O as an interstitial to the coincidence interface of Si-terminated CoSi2(111) with N-terminated WC-type TaN(0001)", "series": ["Guests as interstitials at the coincidence interface of Si-terminated CoSi2(111) with N-terminated WC-type TaN(0001), in which the guest changes", "O as an interstitial at the interfaces of CoSi2 (fluorite), in which the other material or the faces that meet changes"], "method": "Plane-wave PAW r²SCAN, at a cutoff of 540 eV, with no spin–orbit coupling, zero-point energy or entropy. The periodic cell has 189 sites and one guest for every 0.86 nm² of the interface, 9.9 Å from its images. Its size is fixed, and its second interface, whose atoms are held, is 15.2 Å away across the CoSi2. The learned potential PET-MAD proposed forms at the interface from 66 starts, and from more in a second search. r²SCAN relaxed 7 of those forms, mostly the likeliest to be lowest. The perfect crystal, in a cell of 96 sites, was searched likewise. Throughout, the perfect crystal included, the guest is an added atom. It may prefer another sort of site, which isn't compared here. A guest beside a vacancy wasn't tried, and a large one may lie lower there. Nor was it tried on the sites of the TaN or inside that, where it may lie lower. Relaxations ran to 0.015 eV/Å, looser than the program's default, on 4 k-points with a Gaussian smearing of 0.25 eV. Each energy is a single point on 28 k-points, at a smearing of 0.15 eV, with a search for lower electronic states, extrapolated to no smearing. In those the program solves a few k-points and interpolates to the rest, which isn't its default, and the search's trials take a coarser mesh. The other cells' meshes are about as dense. The other methods are such single points on r²SCAN's lowest structures, scaled to their own volume of CoSi2: PBEsol (510 eV, lengths × 0.9993) and RPBE (510 eV, lengths × 1.0144). Neighbours are an element's atoms up to 1.25 times as far as its nearest. A segregation energy is a form's energy less that of the guest's lowest form in the perfect crystal, so a negative one means that the interface binds it. Whether the guest would dissolve or precipitate isn't tested.", "known_errors": "In our tests on 6 cases at interfaces, twice the area moved the lowest segregation energy by 0.04 eV on average (8% of the mean size, and at most 0.11 eV), and the change in the work of separation by 0.07 eV on average (8% of the mean size, and at most 0.18 eV). Harder searches on other potentials found a form over 0.05 eV lower, in the bulk or at the interface, in none of 20 random cases, and on the faces in 4 of 20. None of those tests had a compound wire or SiO2. An added guest in a conducting compound has many forms. ", "lab_check": "Too few measurements could be compared to pass or fail our segregation energies at interfaces. Against the only one, a loosely measured enthalpy at Al's interface with Al₂O₃, r²SCAN bound the guest too weakly, by 57% of the measured size.", "clean_interface": {"method": "r²SCAN", "surface_cells_of_wire_and_partner": [7, 12], "angle_between_their_shortest_lattice_vectors_deg": 10.9, "wire_strain_percent": 0, "partner_principal_strains_percent": [-2.2, -2.2], "wire_thickness_A": 15.2, "partner_thickness_A": 9.9, "wire_atoms_in_a_full_layer": 21, "wire_atoms_added_at_the_interface": 0, "wires_outer_layers": [{"atoms": 21, "spacing_from_the_partners_first_layer_A": 2.14}], "pairs_across_the_interface": {"Co-N": {"shortest_A": 2.03, "within_2.36_A": {"pairs_per_nm2": 7.0, "mean_A": 2.12}}, "Co-Ta": {"shortest_A": 3.08, "within_3.55_A": {"pairs_per_nm2": 3.5, "mean_A": 3.29}}, "Si-N": {"shortest_A": 1.7, "within_2.18_A": {"pairs_per_nm2": 14.0, "mean_A": 1.8}}, "Si-Ta": {"shortest_A": 2.53, "within_3.37_A": {"pairs_per_nm2": 12.8, "mean_A": 3.0}}}, "a_layer_of_the_wire": "It has 3 planes, over which its values are means. The outermost plane is 1.38 Å from the partner's first layer.", "work_of_parting_one_layer_within_the_wire_J_m2": 3.07, "found_by": "learned potentials' searches over translations and the number of the wire's formula units, with the lowest forms relaxed in r²SCAN. The orientation and termination were chosen, and the interface was kept sharp."}, "in_the_perfect_crystal": [{"form": "interstitial", "r²SCAN": {"nearest_site_of_the_clean_cell_A": 1.33, "guest_to_neighbours_A": {"Si": [1.65, 1.65], "Co": [1.98, 1.98]}, "guest_Voronoi_volume_A3": 10.4, "largest_move_of_the_host_A": 0.32, "guest_Bader_charge_e": -1.7}}], "at_the_interface": [{"form": "interstitial, with an atom of Co pushed out of its site, 1.5 Å from the plane", "such_places_per_nm2": 1.17, "r²SCAN": {"site_without_the_guest": {"neighbours": "7 Si at a mean 2.28 Å and 4 Co at a mean 3.48 Å", "Voronoi_volume_A3": 11.5}, "guest_to_the_pushed_atom_A": 3.51, "guest_off_that_site_A": 1.52, "guest_to_neighbours_A": {"Si": [1.66, 1.68], "Co": [2.05]}, "guest_Voronoi_volume_A3": 12.2, "largest_move_of_the_host_but_for_the_pushed_atom_A": 0.98, "guest_Bader_charge_e": -1.64, "segregation_energy_eV": -1.9}}, {"form": "interstitial, 2.2 Å from the plane", "such_places_per_nm2": 1.17, "r²SCAN": {"nearest_site_of_the_clean_cell_A": 1.41, "guest_to_neighbours_A": {"Si": [1.85, 1.85, 1.87], "Co": [1.96]}, "guest_Voronoi_volume_A3": 10.2, "largest_move_of_the_host_A": 0.65, "guest_Bader_charge_e": -1.7, "segregation_energy_eV": -1.36}}, {"form": "interstitial, 1.4 Å from the plane", "such_places_per_nm2": 1.17, "r²SCAN": {"nearest_site_of_the_clean_cell_A": 1.15, "guest_to_neighbours_A": {"Si": [1.64, 1.72], "Co": [1.92]}, "guest_Voronoi_volume_A3": 10.7, "largest_move_of_the_host_A": 0.84, "guest_Bader_charge_e": -1.63, "segregation_energy_eV": -1.2}}, {"form": "interstitial, 1.3 Å from the plane", "such_places_per_nm2": 1.17, "r²SCAN": {"nearest_site_of_the_clean_cell_A": 1.19, "guest_to_neighbours_A": {"Si": [1.64, 1.68], "Co": [1.93]}, "guest_Voronoi_volume_A3": 10.1, "largest_move_of_the_host_A": 0.54, "guest_Bader_charge_e": -1.65, "segregation_energy_eV": -1.17}}, {"form": "interstitial, 1.2 Å from the plane", "such_places_per_nm2": 1.17, "r²SCAN": {"nearest_site_of_the_clean_cell_A": 1.38, "guest_to_neighbours_A": {"Si": [1.69, 1.7], "Co": [2.07, 2.18], "N": [2.34, 2.72, 2.91]}, "guest_Voronoi_volume_A3": 9.8, "largest_move_of_the_host_A": 0.56, "guest_Bader_charge_e": -1.62, "segregation_energy_eV": -1.13}}, {"form": "interstitial, 1.4 Å from the plane", "such_places_per_nm2": 1.17, "r²SCAN": {"nearest_site_of_the_clean_cell_A": 1.18, "guest_to_neighbours_A": {"Si": [1.7, 1.74], "Co": [1.91]}, "guest_Voronoi_volume_A3": 10.1, "largest_move_of_the_host_A": 0.58, "guest_Bader_charge_e": -1.64, "segregation_energy_eV": -0.99}}], "lowest_form": {"segregation_energy_eV": {"r²SCAN": -1.9, "PBEsol": -1.78, "RPBE": -1.58}, "agreement": "The methods agree on the sign. In r²SCAN, PBEsol and RPBE the interface binds the guest. They span 0.32 eV, or 17% of the largest."}, "cohesion": {"method": "The cell is parted between its two materials by 13 Å of vacuum, with a dipole correction, and relaxed. The change in the work of separation is the guest's energy on the faces less that in its lowest form at the interface (Rice and Wang's measure), so a positive one strengthens it and a negative one embrittles it. This is ideal brittle parting, with no plasticity, and it matters only as far as the guest gathers there. r²SCAN relaxed 6 forms on the faces, all but one from the potential. The two materials stay joined at the cell's second interface.", "lab_check": "This sort missed its lab check, of the sign of a guest's effect on adhesion. With the guest in the lowest form that counted on either face, r²SCAN (in some cases r²SCAN+rVV10) had the right sign in 12 of 13 cases where it lowers a measured adhesion, and in 6 of 11 where it raises one (3 of 11 before we found values on oxides' faces unsound, and stopped counting them). With the guest kept on the wire's face those were 9 of 13 and 9 of 11. Most of the measurements are loose, and a bare face can be far more reactive than a real one.", "doubts": ["Some of these results are doubtful; see the notes after them."], "with_the_guest_on_the_face_of_the_wire": {"form": "added, 1.1 Å beyond the outermost plane of the face of CoSi2", "r²SCAN": {"guest_to_neighbours_A": {"Si": [1.61], "Co": [1.93]}, "largest_move_of_the_host_A": 0.21, "guest_Bader_charge_e": -1.38, "change_in_work_function_eV": 0.22, "segregation_energy_eV": -1.57}, "change_in_work_of_separation_eV_per_guest": {"r²SCAN": 0.34, "PBEsol": 0.16, "RPBE": -0.11}, "at_this_coverage": {"r²SCAN": {"J_m2": 0.06, "percent_of_the_clean_work": 2.0}}, "agreement": "The methods disagree on the sign. In RPBE it lowers the work of this parting, which may not be the easiest. In r²SCAN and PBEsol it raises the work of this parting, which may not be the easiest. They span 0.45 eV, or 132% of the largest."}, "with_the_guest_on_the_face_of_the_other_material": {"form": "added, on an atom of Ta that has come out through the N layer of the face of TaN", "r²SCAN": {"guest_to_neighbours_A": {"Ta": [1.73]}, "largest_move_of_the_host_A": 0.13, "guest_Bader_charge_e": -0.96, "change_in_work_function_eV": 2.42, "segregation_energy_eV": -2.13}, "change_in_work_of_separation_eV_per_guest": {"r²SCAN": -0.23, "PBEsol": -0.38, "RPBE": -0.97}, "at_this_coverage": {"r²SCAN": {"J_m2": -0.04, "percent_of_the_clean_work": -1.4}}, "agreement": "The methods agree on the sign. In r²SCAN, PBEsol and RPBE it lowers the work of this parting, which may not be the easiest. They span 0.74 eV, or 76% of the largest."}, "notes_on_the_results": {"doubts": ["Relaxed again without the guest, the host of the form on the TaN ends in another form, 1.54 eV below the clean parted cell in r²SCAN. The guest's energies there count from that host. If it takes that form only once the guest has gone, they're too high by as much.", "A form on the faces that relaxed about 1.3 eV lower isn't counted, since in it the guest has sunk into the other material, or displaced one of its atoms.", "The clean CoSi2 parts more easily within itself, so this isn't where the joint would break, and its own atoms may also gain by staying on the other face.", "So its faces are metastable, and the value of a guest that disturbs them is unsure by up to about 1.6 eV."]}}, "structure": {"about": "The lowest form at the interface, relaxed in r²SCAN, in Å, from the guest outwards. The interface is normal to z.", "cell": [[9.396, 3.255, 0.0], [-7.517, 6.51, 0.0], [-0.775, 0.227, 25.058]], "atoms": "O 0.00 0.00 0.00; Si 0.16 -1.23 1.10; Si -0.26 1.45 -0.79; Co -2.05 0.09 -0.17; N -1.01 -0.85 2.28; N 0.89 1.43 2.25; Si 1.59 0.22 -2.41; Si 1.61 -2.39 -0.71; N 1.69 -1.27 2.12; Si 1.53 2.43 0.98; Si -2.12 -2.13 -0.66; Si -2.12 2.21 0.62; Si -2.16 0.22 -2.35; Co -0.24 -3.20 0.16; Co -0.23 1.33 -2.98; Co -0.25 3.46 0.11; Co 3.23 -0.84 -1.09; N -2.03 1.89 2.28; Si 3.32 -0.76 1.19; Ta 0.50 -0.21 3.60; Si 3.49 1.33 -0.68; Si -0.25 -3.09 -2.21; Co 1.69 -1.97 -2.90; Si -0.24 -0.89 -3.79; Si -3.95 -0.82 0.62; Co -2.08 -1.97 -2.97; N -0.07 -3.56 2.15; Si -0.29 3.52 -2.25; Ta -2.32 0.24 3.53; N 3.57 0.68 2.27; Si -4.05 1.24 -0.70; Ta -0.45 2.46 3.51; N -3.89 -0.35 2.27; Ta -1.39 -2.47 3.54; N -0.15 4.16 2.10; Ta 2.41 1.89 3.58; Co 3.58 -3.09 0.19; Co 3.52 1.19 -2.95; Si 1.65 2.38 -3.82; N -2.94 -3.10 2.20; Ta 1.42 -2.96 3.57; Si -2.15 2.38 -3.78; Ta 3.25 -0.84 3.69; Co -4.04 1.26 -3.00; N -1.08 -0.83 5.03; Si 3.54 -3.16 -2.18; N 4.38 -1.86 2.20; N 0.80 1.37 5.03; Si 3.49 -0.90 -3.88; Co 5.33 0.19 0.02; Si -0.26 1.31 -5.31; N 1.71 -1.36 5.08; Si -4.01 -0.91 -3.78; Ta -3.33 2.97 3.51; N -2.03 1.88 4.99; Si 5.41 -1.99 -0.67; Ta -4.21 -1.98 3.52; Si 1.61 -1.95 -5.28; Si 5.46 0.24 -2.22; N -4.92 2.45 2.18; Co -5.99 0.12 0.03; Si -2.15 -1.94 -5.29; Co -0.26 -0.85 -6.07; N -0.15 -3.54 5.02; N 3.63 0.79 5.06; Ta -5.13 0.77 3.54; Si -5.91 0.17 -2.25; N -3.89 -0.31 5.00; Co 5.30 -1.94 -2.94; N -0.15 4.05 5.00; Si 3.50 1.31 -5.30; Ta 0.47 -0.28 6.49; N -2.97 -3.02 5.02; Si -6.26 1.99 1.20; Co 1.64 2.39 -6.09; Si -4.03 1.31 -5.30; Co -2.14 2.38 -6.07; Ta -2.34 0.24 6.46; Ta -0.46 2.42 6.44; N -6.74 0.30 2.05; N 4.54 -1.93 5.05; Ta -1.40 -2.46 6.47; Si 1.61 0.24 -6.88; Co 3.47 -0.86 -6.11; Ta 2.37 1.88 6.45; Ta 6.06 -1.41 3.53; Si -2.15 0.22 -6.90; Ta 1.42 -3.00 6.48; Si 7.21 -0.88 0.97; Co -4.03 -0.85 -6.07; Ta 3.30 -0.84 6.51; N -4.85 2.42 5.01; Si -5.90 2.38 -3.78; Si -0.28 -3.03 -6.80; Co 1.61 -4.11 -6.07; Si -0.26 3.47 -6.82; Si 5.35 -1.96 -5.30; Ta -3.28 2.95 6.45; Ta -4.21 -1.93 6.47; Si -7.83 1.25 -0.80; N 0.79 1.35 7.88; N -1.09 -0.83 7.92; Si 7.23 -0.88 -3.77; N 1.74 -1.37 7.93; Si 3.50 -3.04 -6.83; Ta -5.15 0.79 6.45; N -2.03 1.86 7.88; N -6.71 0.26 5.02; Si -0.25 -0.81 -8.36; Co -7.79 1.28 -3.04; N -0.13 -3.53 7.89; Si 5.36 0.22 -6.79; N 3.63 0.77 7.90; Ta -7.98 1.35 3.52; N -3.91 -0.31 7.91; N -0.14 4.04 7.87; Si 1.60 2.44 -8.39; Si -2.17 2.38 -8.36; N -2.96 -3.02 7.92; Ta 6.12 -1.38 6.46; Si -5.91 0.25 -6.88; Si 3.43 -0.83 -8.38; N 4.57 -1.93 7.91; Si -4.08 -0.78 -8.37; Co 1.59 0.29 -9.22; Ta 0.49 -0.25 9.42; Si 1.64 -4.09 -8.36; Co 7.23 -0.87 -6.03; Si -7.78 1.31 -5.33; Co -2.16 0.24 -9.30; N -4.85 2.41 7.90; Co -0.25 -3.03 -9.09; Ta -0.49 2.42 9.35; Ta -2.37 0.24 9.41; Co -0.31 3.49 -9.12; Ta 2.37 1.84 9.30; Ta -1.38 -2.46 9.39; Ta 1.47 -2.98 9.40; Si -2.17 -2.00 -9.54; Ta 3.32 -0.87 9.40; Si -0.25 1.37 -10.01; Si 1.62 -1.89 -9.89; Co 3.50 -3.00 -9.13; Ta -3.27 2.95 9.32; Ta -7.97 1.34 6.43; N -6.71 0.25 7.85; Ta -4.23 -1.98 9.40; Co 5.31 0.25 -9.07; Si 3.48 1.38 -9.96; N -1.09 -0.82 10.66; Ta -5.18 0.78 9.39; N 0.78 1.45 10.67; Si -4.08 1.40 -10.00; Co -5.93 0.29 -9.23; N 1.74 -1.32 10.80; Si 7.23 -0.89 -8.31; N -2.03 1.90 10.75; N -0.09 -3.56 10.62; Ta 6.15 -1.43 9.41; N 3.51 0.77 10.76; N -3.97 -0.37 10.66; Si 5.35 -1.87 -9.90; N 0.01 4.04 10.72; N -2.94 -3.04 10.65; Si 1.63 0.40 -11.51; Si -0.25 -2.94 -11.35; Si -2.18 0.62 -11.53; Si -0.41 3.52 -11.33; N 4.59 -2.01 10.77; Co -2.10 -1.63 -11.64; Si 1.22 2.94 11.55; N -4.77 2.40 10.73; Si 3.53 -2.84 -11.37; Ta -7.95 1.36 9.29; Si 2.78 -0.44 11.98; Co 1.68 -1.85 -12.15; Si -1.08 -0.56 12.35; Co -0.31 1.52 -12.44; Si 5.39 0.32 -11.33; N -6.80 0.20 10.57; Si -3.11 2.87 11.83; Si -7.84 1.33 -9.95; Si 0.54 -3.74 12.20; Co 3.66 1.44 -12.25; Si -5.97 0.37 -11.52; Si -4.59 -0.46 12.27; Co 1.31 4.54 -12.26; Co -4.16 1.63 -12.39; Co 5.40 -1.82 -12.30; Si 6.45 -0.16 12.32"}, "run_times": ["relaxations with the learned potential PET-MAD, which propose the guest's sites, 4 runs (96 to 189 atoms): 169 to 974 s each on 16 vCPUs (AMD EPYC, Intel Xeon).", "r²SCAN relaxation, 19 runs (96 to 190 atoms): 111 to 1,648 s each on 8 vCPUs (AMD EPYC, Intel Xeon).", "r²SCAN single point, with a search for lower electronic states, in the DFT code, 2 runs (96 to 97 atoms): 536 to 578 s each on 8 vCPUs (AMD EPYC).", "PBEsol stresses of the perfect crystal, for its lattice, in the DFT code (3 atoms): 6 s on 16 vCPUs (AMD EPYC).", "PBEsol single point, with a search for lower electronic states, in the DFT code, 2 runs (96 to 97 atoms): 272 to 289 s each on 8 vCPUs (AMD EPYC).", "RPBE stresses of the perfect crystal, for its lattice, in the DFT code (3 atoms): 6 s on 16 vCPUs (AMD EPYC).", "RPBE single point, with a search for lower electronic states, in the DFT code, 2 runs (96 to 97 atoms): 237 to 294 s each on 8 vCPUs (AMD EPYC).", "r²SCAN single point, with a search for lower electronic states, in the DFT code, 8 runs (189 to 190 atoms): 76 to 299 s each on one H200.", "r²SCAN single point, with a search for lower electronic states, in the DFT code, 4 runs (189 to 190 atoms): 113 to 291 s each on one H100.", "PBEsol single point, with a search for lower electronic states, in the DFT code, 4 runs (189 to 190 atoms): 31 to 65 s each on one H100.", "PBEsol single point, with a search for lower electronic states, in the DFT code, 3 runs (189 to 190 atoms): 31 to 59 s each on one H200.", "RPBE single point, with a search for lower electronic states, in the DFT code, 4 runs (189 to 190 atoms): 38 to 87 s each on one H100.", "RPBE single point, with a search for lower electronic states, in the DFT code, 3 runs (189 to 190 atoms): 33 to 131 s each on one H200.", "r²SCAN relaxation, 3 runs (189 to 190 atoms): 20 to 27 s each on one H200.", "r²SCAN relaxation, 8 runs (189 to 190 atoms): 20 to 31 s each on one H100."]}